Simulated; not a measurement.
{"formula": "YbVO4", "space_group": "I4_1/amd", "property": "relaxed structure and ground state", "method": {"name": "optB86b-vdW", "program": "VASP 6.6.1", "in_general": "The crystal is relaxed with density functional theory in VASP, a plane-wave PAW code, using optB86b-vdW, a nonlocal van der Waals functional, with spin. DFT starts from a learned potential's guess (PET-MAD or PET-OMat) where that lies near the starting structure, and from the starting structure too where the guess goes far. A few collinear magnetic orders are tried wherever a moment survives, and the relaxation keeps the starting symmetry unless such an order lowers it. All this is at 0 K, for perfectly ordered crystals, without zero-point energy, spin–orbit coupling or a Hubbard U. VASP gives the energies, forces and stresses, and our own optimiser moves the atoms and the cell, with the stress corrected for the finite cutoff.", "caveats": ["The ground state's runs didn't search the filling of the open d or f shell, so a state of lower energy, perhaps with a gap, may have been missed."]}, "notes": ["Yb's 4f electrons are in the valence. Functionals often place such levels poorly, and we haven't tested optB86b-vdW on them."], "caution": "Some of these results are doubtful; see the notes after them.", "values": {"volume_Å3_per_atom": 13.07, "density_g_per_cm3": 6.1, "formation_energy_eV_per_atom": -2.89, "band_gap_eV": 0.0, "magnetic_order": "ferromagnetic", "net_spin_moment_μB_per_formula_unit": 1.0, "largest_atomic_spin_moment_μB": 0.82}, "structure": {"origin_choice": 2, "cell": {"a": 7.08, "c": 6.257}, "sites": [["Yb", "4a", 0, 0.75, 0.125], ["V", "4b", 0, 0.25, 0.375], ["O", "16h", 0, 0.063, 0.201]], "relaxed_in": "optB86b-vdW", "starting_structure": "a calculated one from the Materials Project", "before_relaxation": {"space_group": "I4_1/amd", "origin_choice": 2, "cell": {"a": 7.285, "c": 6.414}, "sites": [["Yb", "4a", 0, 0.75, 0.125], ["V", "4b", 0, 0.25, 0.375], ["O", "16h", 0, 0.0632, 0.2066]]}}, "notes_on_the_results": {"notes": ["Relaxed YbVO₄: space group I4_1/amd, 12 atoms in the primitive cell, 13.07 Å³ per atom, 6.10 g/cm³", "Neighbours: Yb has 8 O (4 at 2.27 and 4 at 2.43 Å) [distorted YbO₈ triangular dodecahedron]. V has 4 O at 1.71 Å [VO₄ tetrahedron, angles 101 to 114°]. O has 1 V at 1.71 Å and 2 Yb at 2.27 and 2.43 Å. The shortest Yb–V distance is 3.13 Å, Yb–Yb 3.87 Å and V–V 3.87 Å.", "Formation energy: −2.890 eV per atom, from fcc Yb (space group Fm-3m), bcc V (space group Im-3m) and O₂ molecules.", "Magnetism: ferromagnetic, with a net moment of 1.00 μB per formula unit (μ₀M = 0.149 T). The moments within atomic spheres, whose radii are about 0.4 of each atom's shortest bond and so grow with it, are Yb 0.82, O 0.04 μB.", "This is the lowest state found from 19 collinear starts. On one structure close to the final one, rougher runs with fewer k-points give the states these energies in meV per Yb, by the share of Yb–Yb pairs that are opposed: parallel, 0; 1/4 at 3.87 Å, +8.5; half at 3.87 Å, +16.2; 3/4 at 3.87 Å, +18.5; all at 3.87 Å, +19.8. With each relaxed and with the full k-points, the best other state lies 13.2 meV per Yb higher.", "The starting symmetry leaves electrons in a partly filled degenerate level, so strains that split it were tried too, and led to this state.", "Spin–orbit coupling, which is left out here, splits an f shell's levels by itself, so the real crystal may have no such gain and no such distortion.", "Band gap (optB86b-vdW): none, so it is a metal. The density of states at the Fermi level, averaged over about 0.1 eV, is 2.05 per eV per atom. Its spin polarisation is 100%, in favour of the minority spin. It is a half-metal: the majority spin has a gap of 3.01 eV, with the Fermi level 0.39 eV above the gap's lower edge."]}, "run_times": {"this_calculation": ["VASP, optB86b-vdW single point, 18 runs (12 atoms): from 98 s (3×3×3 k-mesh, spin-polarised, light settings) to 14 min (384 k-points, spin-polarised) on 16 vCPUs, summing to 90 min.", "VASP, optB86b-vdW single point, 9 runs (spin-polarised): from 7.0 min (24 atoms, 48 k-points, light settings) to 7.2 h (48 atoms, 32 k-points, light settings) on 32 vCPUs, summing to 20 h.", "The learned potential PET-OMat, finite-difference Hessian to precondition DFT's relaxation, 5 runs: from 7 s (12 atoms) to 12 s (48 atoms) on 4 vCPUs, summing to 48 s.", "VASP, optB86b-vdW relaxation, 3 runs (12 atoms, spin-polarised): from 17 min (5×5×5 k-mesh, 4 steps) to 97 min (288 k-points, 3 steps) on 16 vCPUs (AMD EPYC), summing to 2.6 h.", "VASP, optB86b-vdW relaxation (24 atoms, 192 k-points, spin-polarised, 7 steps): 5.7 h on 32 vCPUs (Intel Xeon).", "VASP, optB86b-vdW relaxation, unfinished (48 atoms, 36 k-points, spin-polarised): 5.0 h on 32 vCPUs (AMD EPYC).", "VASP, optB86b-vdW single point, unfinished (48 atoms, 96 k-points, spin-polarised): 10 h on 32 vCPUs (AMD EPYC).", "VASP, optB86b-vdW single point with band energies (12 atoms, 288 k-points, bands at 208 k-points, spin-polarised): 34 min on 16 vCPUs (AMD EPYC).", "Together these used 1382 vCPU-hours."]}}